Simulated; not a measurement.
{"formula": "Y2GeO5", "space_group": "P2_1/c", "property": "dielectric response", "method": {"name": "r²SCAN perturbation theory, at 0 K", "program": "dft", "known_error": "In our tests against measurements, in r²SCAN, electronic permittivities of main-group and closed-shell compounds were typically 4% too high (65 crystals), and static ones under 20 were 4% off (85, mostly measured at room temperature)."}, "notes": ["The indices and the reflectance, at normal incidence, hold well below the gap and above the vibrations, and the polarisability is by Clausius and Mossotti's relation. A single permittivity is a mean over directions, and the single index and the reflectance follow from the mean electronic permittivity. The principal indices are listed lowest first, and the birefringence is their spread.", "Tensors have x along a and y in the plane of a and b, and a Born tensor is that of the atom at its site's listed position, with a row for each direction of the field. An element's sites are numbered in the structure's order.", "The listed frequencies are harmonic, at Γ and transverse, with each degenerate set given once. Stability away from Γ wasn't calculated.", "The remaining notes are on the crystal's structure and ground state.", "The gap in r²SCAN is typically 20 to 30% too narrow, by our tests."], "values": {"static_permittivity": 11.9, "electronic_permittivity": 3.59, "ionic_permittivity": 8.31, "refractive_index": 1.9, "principal_refractive_indices": [1.868, 1.9, 1.919], "birefringence": 0.052, "reflectance_below_the_gap": 0.096, "electronic_polarisability_Å3_per_formula_unit": 11.9, "static_permittivity_tensor": [[11.4, 0, 0], [0, 11.3, 0], [0, 0, 13.1]], "electronic_permittivity_tensor": [[3.54, 0, 0.06], [0, 3.68, 0], [0.06, 0, 3.56]], "born_charges_e": [{"site": "Y1", "mean": 3.63, "tensor": [[3.22, -0.07, 0.17], [0.17, 3.78, 0.24], [0.11, 0.28, 3.89]]}, {"site": "Y2", "mean": 3.9, "tensor": [[4.04, -0.08, -0.14], [0.03, 3.75, 0.16], [-0.18, 0.09, 3.9]]}, {"site": "Ge", "mean": 3.28, "tensor": [[3.25, 0.36, 0.21], [0.14, 3.63, 0.04], [0.29, 0.08, 2.96]]}, {"site": "O1", "mean": -2.45, "tensor": [[-2.42, -0.23, -0.19], [-0.33, -2.46, 0.06], [-0.15, 0.08, -2.46]]}, {"site": "O2", "mean": -2.05, "tensor": [[-2.36, 0.23, -0.14], [0.4, -1.89, 0.04], [-0.01, -0.01, -1.89]]}, {"site": "O3", "mean": -2.11, "tensor": [[-1.88, -0.06, 0.15], [-0.05, -1.95, 0.31], [0.07, 0.52, -2.49]]}, {"site": "O4", "mean": -2.08, "tensor": [[-1.39, -0.04, 0.02], [0, -2.21, -0.2], [0.01, -0.37, -2.66]]}, {"site": "O5", "mean": -2.12, "tensor": [[-2.46, 0.52, -0.09], [0.5, -2.67, 0], [-0.14, 0.01, -1.25]]}], "infrared_active_frequencies_cm-1": [107, 111, 116, 139, 141, 148, 161, 170, 178, 189, 195, 207, 219, 224, 233, 236, 260, 277, 281, 288, 295, 311, 314, 324, 353, 363, 363, 376, 397, 410, 411, 428, 455, 486, 488, 520, 535, 672, 679, 714, 735, 771, 780, 810, 835], "permittivity_that_each_adds": [0.05, 0.58, 0.01, 0.01, 0.03, 0.02, 0.01, 0.77, 0.04, 0.44, 0.04, 0.01, 0.01, 0.36, 0.28, 0.72, 0.52, 0.41, 0.17, 0.0, 0.03, 0.35, 0.0, 0.74, 0.37, 0.84, 0.36, 0.1, 0.06, 0.03, 0.0, 0.13, 0.08, 0.11, 0.06, 0.04, 0.0, 0.01, 0.18, 0.15, 0.0, 0.14, 0.02, 0.02, 0.01], "other_optical_frequencies_cm-1": [76, 85, 111, 114, 122, 129, 148, 156, 160, 169, 173, 186, 204, 204, 214, 226, 228, 238, 245, 257, 269, 291, 292, 305, 311, 326, 352, 357, 360, 369, 387, 407, 418, 420, 437, 459, 465, 480, 513, 556, 680, 684, 733, 740, 781, 797, 826, 834], "highest_polar_longitudinal_frequency_cm-1": 851}, "measured": ["Measured on Y2GeO5 (phase not stated): refractive index 1.848."], "structure": {"cell": {"a": 9.33, "b": 6.914, "c": 6.77, "beta": 99.67}, "sites": [["Y", "4e", 0.0303, 0.1193, 0.2299], ["Y", "4e", 0.3496, 0.142, 0.9911], ["Ge", "4e", 0.2993, 0.6009, 0.9911], ["O", "4e", 0.105, 0.1206, 0.918], ["O", "4e", 0.1092, 0.6462, 0.9743], ["O", "4e", 0.2817, 0.0673, 0.2877], ["O", "4e", 0.3617, 0.0717, 0.6724], ["O", "4e", 0.4017, 0.691, 0.4921]], "relaxed_in": "r²SCAN", "starting_structure": "a calculated one from the Alexandria database"}, "ground_state": {"method": "r²SCAN", "program": "dft", "energy_above_hull_meV_per_atom": 0, "magnetic_order": "none"}, "notes_on_the_results": {"notes": ["Of the 8.31 that the ions add to the mean permittivity, 0.84 comes from the vibration at 363 cm⁻¹ (kinetic energy 78% O and 16% Ge), 0.77 from that at 170 cm⁻¹ (54% O, 27% Y and 19% Ge) and 0.74 from that at 324 cm⁻¹ (79% O and 14% Y). The lowest vibration that adds 0.1 or more is at 111 cm⁻¹ (82% Y), and adds 0.58. The polar vibrations' mean frequency, weighted by what each adds and taken over inverse squares, is 226 cm⁻¹.", "The lowest optical vibration's kinetic energy is 52% Y, 29% Ge and 19% O, and the highest one's 92% O.", "The structure's symmetry forbids piezoelectricity."]}, "run_times": {"this_property": ["r²SCAN DFPT Γ-point phonons, permittivity and Born charges with their ground state (32 atoms, 24 k-points, further k-points of its own for the field's response): 94 s on 16 vCPUs (AMD EPYC)."]}}